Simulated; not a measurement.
{"material": "amorphous SiO₂/largely crystalline HfO₂ with an oxide layer of 75% Mg and 25% La", "family": "dipole layers between amorphous silica and largely crystalline hafnia", "design": {"dopant": "La", "codopant": "Mg", "share": 75}, "added_cations_1e14_per_cm2": {"La": 1.81, "Mg": 5.44}, "method": "Learned potentials made this structure. NEP89 quenched the two films, and PET-MAD relaxed them, and then, with every mass set to 25 u, melted the middle of the stack at 5000 K, held it at 3200 K for 4.5 ps, cooled it to 1400 K in 9 ps and then to 100 K, and relaxed it. r²SCAN at 500 eV (PAW, Γ point, dipole correction) then relaxed it for up to 12 steps, towards 0.12 eV/Å. Atoms tagged 0 stayed where the potentials put them, and those tagged 2 moved as one body. The undoped stacks' and crystalline oxides' values were calculated beforehand in the DFT code, with the same PAW files. A threshold shift is the vacuum step of a blank, which is the same stack with a layer of HfO₂, less this stack's.", "check_against_measurements": "This method missed its check: for six elements, differences between mean shifts were 0.32 V off, where 0.25 was allowed and predicting no change gives 0.44. That supports a large change's direction, and not its size. The other quantities are unchecked.", "limits": "There is no silicon channel, gate metal or fixed charge, and the layer was put at the interface by hand. The potentials have no explicit long-range electrostatics. PET-MAD's energies favour large dipoles more than r²SCAN's do, so it probably exaggerates differences between layers. The slab's free faces can set its gap. The melt's height is fixed by an assumed volume for each oxide, which the added thickness mostly repeats.", "note": "This is one small glass. Its step scatters from glass to glass by 0.6 to 1.2 V, depending on the layer, so only the mean of many is a prediction. A state's shares are as the DFT code divides it among the atoms, and another division would give other shares.", "zero_of_the_shifts": "The blank only adds HfO₂ to HfO₂, which should shift nothing, yet its vacuum step lies 0.26 ± 0.05 V from that of the stack with no layer, for an unknown cause. So the zero of these shifts is unsure by about that much, and those from the blank were mostly more negative than the measured ones.", "threshold_shift_of_all_cells_V": {"mean": -0.414, "standard_error": 0.083, "cells": 127, "mean_from_the_stack_with_no_layer": -0.152}, "r2SCAN": {"vacuum_step_hafnia_less_silica_eV": -0.579, "slab_gap_eV": 4.36, "highest_filled_state_shares": {"O": 0.95, "Si": 0.0, "Hf": 0.04, "Mg": 0.01, "La": 0.0}, "lowest_empty_state_shares": {"O": 0.55, "Si": 0.07, "Hf": 0.12, "Mg": 0.05, "La": 0.2}, "threshold_shift_V": -0.882, "largest_force_left_eV_per_angstrom": 0.049, "dopants": {"La": {"effective_coordination_number": 4.48, "oxygen_bond_angstrom": 2.409, "share_of_its_oxygens_on_Si": 0.44, "share_of_its_oxygens_on_Hf": 0.56}, "Mg": {"effective_coordination_number": 4.53, "oxygen_bond_angstrom": 2.034, "share_of_its_oxygens_on_Si": 0.33, "share_of_its_oxygens_on_Hf": 0.71}}, "Si_O_Si_bridges": 43, "oxygens_on_one_Si": 11, "O_O_bonds": 0}, "structure_from_the_learned_potentials": {"cell_angstrom": [10.5, 10.5, 28.0], "elements": "O Si O O O O O O O O O O O Si Si Si O O Si Si O O O O Si Si O Si Si O Si O Si O O O O Si O Si Si O O O Si O O O O O Si O O O O O O O Si O Si O Si O O Si Si Si Si O O O Hf O O Hf Hf O O O O O O O O O O O O Hf O O O Hf O Hf O O O O O O Hf O Hf O O Hf Hf Hf O O Hf O O O Hf Hf O O O O Hf O Hf Hf O Hf O Hf O Hf O O Hf Hf O O O Hf O O O Hf Mg La O O O O Mg Mg O O O O Mg Mg Mg O La", "tags": "01100111000100001100110111110001100100111000001010010110000111100011001111121122222111212221111211212221112211212222112211212122112221122211121211111111111111111", "positions_angstrom": [[9.02, 7.674, 5.977], [7.742, 6.212, 13.771], [3.594, 7.545, 10.291], [6.569, 7.898, 8.587], [5.704, 0.952, 7.629], [10.009, 9.476, 12.003], [8.405, 4.704, 13.869], [2.647, 1.62, 9.797], [7.184, 9.766, 6.039], [5.627, 4.313, 5.411], [6.888, 3.154, 7.296], [0.497, 5.399, 12.312], [9.786, 10.264, 5.937], [10.114, 6.482, 6.315], [3.222, 9.884, 6.257], [6.782, 3.162, 5.667], [8.678, 7.31, 12.976], [5.376, 3.42, 13.622], [4.653, 4.762, 6.677], [9.652, 3.538, 5.952], [5.683, 6.1, 10.336], [1.901, 8.858, 12.9], [3.261, 10.345, 7.809], [5.9, 2.398, 9.702], [4.748, 7.036, 11.311], [2.157, 6.96, 9.841], [1.7, 9.76, 9.962], [8.624, 8.623, 12.043], [9.175, 4.836, 8.574], [6.327, 1.685, 5.177], [5.993, 0.391, 6.105], [7.24, 0.023, 9.784], [1.149, 9.473, 11.521], [0.166, 2.249, 5.81], [3.303, 5.57, 6.252], [1.103, 7.675, 10.913], [5.41, 5.811, 7.643], [2.508, 6.942, 6.669], [5.532, 8.335, 11.855], [6.618, 1.273, 10.692], [7.631, 9.018, 9.239], [2.224, 7.022, 8.262], [3.272, 8.268, 6.177], [9.987, 6.098, 7.907], [8.67, 9.215, 6.468], [1.891, 0.118, 5.636], [8.224, 8.233, 10.534], [4.352, 3.371, 7.513], [5.527, 0.48, 11.612], [10.084, 5.055, 5.505], [0.534, 0.724, 6.339], [9.839, 4.52, 10.009], [1.067, 7.062, 5.958], [1.038, 3.07, 11.274], [7.567, 2.128, 11.721], [8.748, 9.251, 8.089], [8.274, 3.358, 5.096], [9.363, 3.619, 7.535], [5.638, 2.512, 8.102], [3.356, 2.268, 12.287], [5.845, 9.731, 12.614], [2.009, 0.964, 17.348], [0.669, 4.602, 10.939], [4.597, 10.316, 5.537], [0.81, 0.624, 7.969], [6.348, 6.304, 8.842], [2.12, 1.879, 11.332], [3.872, 2.861, 13.701], [2.168, 0.381, 8.859], [7.698, 5.417, 8.838], [7.554, 9.695, 12.749], [1.914, 5.369, 10.175], [2.09, 5.006, 15.582], [4.07, 5.823, 18.614], [7.166, 0.533, 18.447], [2.105, 0.609, 22.472], [0.376, 7.509, 17.746], [0.329, 6.062, 19.194], [3.854, 7.008, 22.903], [3.854, 9.815, 22.844], [7.353, 9.816, 22.852], [7.356, 1.758, 22.902], [3.855, 4.565, 22.849], [7.53, 1.456, 15.297], [4.0, 0.722, 19.187], [1.906, 6.15, 17.314], [9.094, 4.612, 20.896], [5.586, 3.068, 17.338], [9.103, 7.333, 21.088], [9.104, 0.611, 22.474], [5.603, 9.86, 20.89], [9.721, 1.066, 17.904], [5.643, 8.22, 17.165], [5.488, 9.885, 18.651], [0.348, 8.911, 19.196], [2.105, 5.86, 22.476], [8.997, 3.497, 17.115], [7.441, 3.455, 19.29], [9.093, 9.86, 20.89], [7.16, 5.797, 18.334], [7.352, 4.567, 22.857], [5.603, 4.611, 20.895], [5.606, 0.61, 22.476], [5.146, 9.953, 14.012], [5.653, 4.46, 18.785], [3.844, 8.575, 19.136], [3.854, 1.756, 22.902], [0.355, 3.196, 21.376], [0.438, 2.291, 16.911], [2.095, 4.776, 18.849], [2.102, 4.607, 20.894], [2.359, 3.551, 17.162], [3.856, 8.445, 21.373], [2.105, 2.081, 21.084], [5.605, 7.332, 21.09], [2.102, 9.856, 20.889], [3.787, 7.35, 17.337], [9.135, 4.73, 18.735], [0.352, 9.815, 22.842], [0.355, 7.008, 22.902], [0.372, 1.089, 15.2], [9.149, 8.683, 17.216], [0.355, 8.444, 21.372], [1.297, 6.618, 14.684], [7.354, 3.201, 21.379], [8.919, 10.024, 18.775], [7.356, 7.009, 22.904], [3.855, 3.196, 21.376], [0.408, 3.484, 19.054], [3.828, 1.96, 17.671], [0.356, 1.756, 22.901], [9.103, 5.862, 22.479], [5.607, 2.083, 21.09], [9.399, 6.142, 17.125], [7.522, 7.411, 17.222], [5.606, 5.861, 22.48], [9.105, 2.084, 21.088], [0.353, 4.566, 22.847], [2.122, 8.638, 16.988], [1.804, 6.808, 12.833], [3.792, 3.409, 19.284], [2.104, 7.33, 21.086], [3.732, 1.8, 14.932], [7.354, 8.45, 21.376], [7.544, 2.155, 17.387], [2.33, 10.302, 15.157], [7.344, 8.573, 19.17], [1.36, 0.616, 12.007], [4.807, 0.312, 16.875], [6.385, 5.867, 12.972], [6.969, 3.863, 12.638], [2.292, 9.984, 18.869], [3.993, 6.138, 15.704], [3.809, 6.387, 12.512], [7.5, 6.73, 15.295], [3.028, 4.229, 14.0], [4.779, 5.449, 14.03], [9.245, 4.783, 15.637], [5.635, 0.904, 15.218], [0.447, 3.876, 15.486], [9.009, 1.229, 13.772]]}, "structure_after_r2SCAN": {"cell_angstrom": [10.5, 10.5, 28.0], "elements": "O Si O O O O O O O O O O O Si Si Si O O Si Si O O O O Si Si O Si Si O Si O Si O O O O Si O Si Si O O O Si O O O O O Si O O O O O O O Si O Si O Si O O Si Si Si Si O O O Hf O O Hf Hf O O O O O O O O O O O O Hf O O O Hf O Hf O O O O O O Hf O Hf O O Hf Hf Hf O O Hf O O O Hf Hf O O O O Hf O Hf Hf O Hf O Hf O Hf O O Hf Hf O O O Hf O O O Hf Mg La O O O O Mg Mg O O O O Mg Mg Mg O La", "tags": "01100111000100001100110111110001100100111000001010010110000111100011001111121122222111212221111211212221112211212222112211212122112221122211121211111111111111111", "positions_angstrom": [[9.02, 7.674, 5.977], [7.997, 6.003, 13.593], [3.557, 7.557, 10.293], [6.569, 7.898, 8.587], [5.704, 0.952, 7.629], [10.062, 9.408, 11.961], [8.689, 4.508, 13.647], [2.654, 1.618, 9.764], [7.184, 9.766, 6.039], [5.627, 4.313, 5.411], [6.888, 3.154, 7.296], [0.591, 5.361, 12.3], [9.786, 10.264, 5.937], [10.114, 6.482, 6.315], [3.222, 9.884, 6.257], [6.782, 3.162, 5.667], [8.902, 7.158, 12.843], [5.63, 3.203, 13.338], [4.653, 4.762, 6.677], [9.652, 3.538, 5.952], [5.633, 6.048, 10.277], [2.006, 8.804, 12.802], [3.261, 10.345, 7.809], [5.929, 2.368, 9.698], [4.759, 7.03, 11.229], [2.142, 6.938, 9.827], [1.748, 9.71, 9.916], [8.717, 8.491, 11.974], [9.175, 4.836, 8.574], [6.327, 1.685, 5.177], [5.993, 0.391, 6.105], [7.238, -0.039, 9.734], [1.185, 9.404, 11.456], [0.166, 2.249, 5.81], [3.303, 5.57, 6.252], [1.074, 7.64, 10.872], [5.41, 5.811, 7.643], [2.508, 6.942, 6.669], [5.618, 8.31, 11.667], [6.715, 1.233, 10.638], [7.649, 8.976, 9.228], [2.224, 7.022, 8.262], [3.272, 8.268, 6.177], [9.987, 6.098, 7.907], [8.67, 9.215, 6.468], [1.891, 0.118, 5.636], [8.303, 8.151, 10.462], [4.352, 3.371, 7.513], [5.682, 0.474, 11.646], [10.084, 5.055, 5.505], [0.534, 0.724, 6.339], [9.876, 4.504, 9.999], [1.067, 7.062, 5.958], [1.12, 3.051, 11.293], [7.811, 2.023, 11.531], [8.748, 9.251, 8.089], [8.274, 3.358, 5.096], [9.363, 3.619, 7.535], [5.638, 2.512, 8.102], [3.449, 1.994, 12.228], [5.968, 9.633, 12.523], [2.381, 0.682, 17.142], [0.72, 4.568, 10.924], [4.597, 10.316, 5.537], [0.81, 0.624, 7.969], [6.348, 6.304, 8.842], [2.151, 1.817, 11.311], [4.137, 2.656, 13.536], [2.168, 0.381, 8.859], [7.698, 5.417, 8.838], [7.643, 9.523, 12.69], [1.956, 5.34, 10.15], [2.444, 4.75, 15.391], [4.514, 5.464, 18.333], [7.569, 0.167, 18.165], [2.532, 0.216, 22.185], [0.773, 7.19, 17.436], [0.714, 5.718, 18.898], [4.281, 6.615, 22.617], [4.281, 9.422, 22.558], [7.78, 9.424, 22.565], [7.783, 1.366, 22.616], [4.281, 4.173, 22.563], [7.893, 1.2, 15.062], [4.404, 0.387, 18.936], [2.345, 5.872, 17.122], [9.521, 4.219, 20.609], [5.994, 2.71, 17.056], [9.53, 6.941, 20.801], [9.53, 0.219, 22.188], [6.03, 9.467, 20.604], [10.107, 0.76, 17.662], [6.043, 7.916, 16.931], [5.882, 9.566, 18.383], [0.756, 8.554, 18.905], [2.532, 5.467, 22.19], [9.404, 3.183, 16.837], [7.865, 3.076, 18.998], [9.52, 9.468, 20.603], [7.575, 5.44, 18.092], [7.779, 4.175, 22.571], [6.03, 4.219, 20.608], [6.032, 0.218, 22.189], [5.234, 9.769, 13.914], [6.079, 4.097, 18.509], [4.258, 8.222, 18.889], [4.281, 1.363, 22.615], [0.782, 2.804, 21.089], [0.819, 2.012, 16.686], [2.513, 4.458, 18.596], [2.529, 4.215, 20.607], [2.764, 3.286, 16.887], [4.283, 8.053, 21.086], [2.532, 1.688, 20.798], [6.031, 6.94, 20.804], [2.529, 9.464, 20.602], [4.208, 7.034, 17.114], [9.536, 4.4, 18.462], [0.779, 9.423, 22.555], [0.782, 6.615, 22.615], [0.734, 0.832, 14.987], [9.55, 8.382, 16.918], [0.782, 8.052, 21.085], [1.551, 6.454, 14.646], [7.781, 2.809, 21.092], [9.34, 9.685, 18.497], [7.783, 6.617, 22.618], [4.282, 2.804, 21.089], [0.832, 3.136, 18.759], [4.209, 1.651, 17.428], [0.783, 1.364, 22.614], [9.53, 5.469, 22.192], [6.034, 1.691, 20.803], [9.771, 5.836, 16.85], [7.92, 7.104, 17.029], [6.032, 5.468, 22.193], [9.531, 1.692, 20.801], [0.78, 4.173, 22.56], [2.554, 8.354, 16.744], [1.921, 6.747, 12.795], [4.207, 3.062, 19.006], [2.531, 6.938, 20.8], [4.082, 1.662, 14.823], [7.781, 8.058, 21.089], [7.973, 1.818, 17.151], [2.779, 10.041, 15.003], [7.786, 8.209, 18.902], [1.302, 0.57, 11.91], [5.151, -0.011, 16.62], [6.658, 5.68, 12.762], [7.25, 3.698, 12.448], [2.702, 9.636, 18.6], [4.346, 5.862, 15.456], [3.939, 6.362, 12.479], [7.754, 6.486, 15.107], [3.314, 4.049, 13.748], [5.044, 5.237, 13.763], [9.62, 4.496, 15.367], [5.989, 0.741, 15.04], [0.826, 3.61, 15.223], [9.425, 1.034, 13.56]]}, "run_times": ["melt and quench of 2 cells with the learned potential PET-MAD, 64 runs (161 atoms): 1,964 to 5,217 s each on 4 vCPUs (AMD EPYC, Intel Xeon).", "r²SCAN relaxation, 127 runs (161 atoms): 102 to 968 s each on 16 vCPUs (AMD EPYC, Intel Xeon).", "HSE06 single point, 4 runs (161 atoms): 380 to 702 s each on 16 vCPUs (AMD EPYC, Intel Xeon)."]}